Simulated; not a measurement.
{"formula": "Hf2Ni2Ir", "space_group": "P4/mbm", "property": "relaxed structure and formation energy", "method": {"name": "r²SCAN", "program": "our DFT code", "known_error": "On alloys and other crystals with few anions or none in our tests, it missed measured formation enthalpies by 0.05 eV per atom and volumes by 1.5% on average. Its competing phases and elements may have used any of our builds. Put on one zero, their energies agreed within 0.13 meV per atom in nine of ten, but about one magnetic run in fifty ended in another state."}, "notes": ["A learned potential took the relaxation's first steps, and DFT finished it. No distortion of lower symmetry was looked for, except any that an order of spins or orbitals brings, so the crystal may be unstable against one.", "The values with spin–orbit coupling rest on a further run, with no atom moved. All the others leave it out. In our tests on six compounds, our DFT code and VASP differed by 0.01 eV per atom on average in the coupling's effect on the formation energy.", "The hull is built from a list of measured and predicted phases of these elements, in the same method. Most of those were relaxed by a learned potential and then loosely by DFT, which in a few left the potential's cell as it was.", "In our tests the cohesive energies of 22 transition metals missed by 0.4 eV per atom on average, and a compound carries its elements' errors in proportion.", "The states at the Fermi level are averaged over about 0.1 eV.", "The formation energy is relative to hcp Hf, ferromagnetic fcc Ni and fcc Ir.", "Our list of phases has no other structure of this formula, so none was compared."], "structure": {"cell": {"a": 6.856, "c": 3.217}, "sites": [["Hf", "4g", 0.1824, 0.6824, 0], ["Ni", "4h", 0.3797, 0.8797, 0.5], ["Ir", "2b", 0, 0, 0.5]], "relaxed_in": "r²SCAN", "before_relaxation": {"source": "a calculated one from the Alexandria database", "space_group": "P4/mbm", "cell": {"a": 6.875, "c": 3.268}, "sites": [["Hf", "4g", 0.1818, 0.6818, 0], ["Ni", "4h", 0.3789, 0.8789, 0.5], ["Ir", "2b", 0, 0, 0.5]]}}, "values": {"formation_energy_eV_per_atom": -0.636, "energy_above_hull_meV_per_atom": 87, "cohesive_energy_eV_per_atom": 6.47, "band_gap_eV": 0.0, "states_at_fermi_level_per_eV_per_atom": 0.86, "unenhanced_sommerfeld_coefficient_mJ_per_K2_per_mol_of_atoms": 2.03, "density_g_per_cm3": 14.64, "volume_Å3_per_atom": 15.12, "magnetic_order": "none", "formation_energy_with_spin_orbit_eV_per_atom": -0.646, "band_gap_with_spin_orbit_eV": 0.0, "states_at_fermi_level_with_spin_orbit_per_eV_per_atom": 0.86, "dimensions_of_bonding": 3, "is_polar": false, "nearest_neighbours_Å": {"Ni–Ni": 2.33, "Hf–Ni": 2.5, "Ni–Ir": 2.73}, "neighbours": {"Hf": "6 Ni (2 at 2.50 and 4 at 2.66 Å), 4 Ir at 2.98 Å and 2 Hf at 3.22 Å", "Ni": "1 Ni at 2.33 Å, 6 Hf (2 at 2.50 and 4 at 2.66 Å) and 2 Ir at 2.73 Å", "Ir": "4 Ni at 2.73 Å, 8 Hf at 2.98 Å and 2 Ir at 3.22 Å"}, "lowest_mixture_of_other_formulas": [{"formula": "Hf2NiIr", "space_group": "P2_1/m", "share_of_atoms": 0.4, "formation_energy_eV_per_atom": -0.779, "structure_is_by_analogy": true}, {"formula": "HfNi3", "space_group": "P6_3/mmc", "share_of_atoms": 0.4, "formation_energy_eV_per_atom": -0.501}, {"formula": "HfIr", "space_group": "Cmcm", "share_of_atoms": 0.2, "formation_energy_eV_per_atom": -1.053, "structure_is_by_analogy": true}], "energy_above_that_mixture_meV_per_atom": 87}, "notes_on_the_results": {"notes": ["No lower state came from starting with parallel or opposed spins."]}, "run_times": {"relaxation_and_ground_state": ["The learned potential PET-OMat, first guess at the structure, which DFT may not use (10 atoms): 10 s on 4 vCPUs (AMD EPYC).", "Our DFT code, r²SCAN single point, 11 runs: from 10 s (10 atoms, 275 k-points, light settings) to 86 s (20 atoms, 108 k-points, spin-polarised, light settings) on 4 vCPUs (Intel Xeon), summing to 7.2 min.", "Our DFT code, r²SCAN single point (20 atoms, 108 k-points, spin-polarised, light settings): 17 s on 16 vCPUs (Intel Xeon).", "Our DFT code, r²SCAN relaxation (10 atoms, 252 k-points, 5 steps): 35 s on 4 vCPUs (Intel Xeon).", "Our DFT code, r²SCAN relaxation (10 atoms, 550 k-points, 4 steps): 12 s on 16 vCPUs (Intel Xeon).", "Our DFT code, r²SCAN single point with band energies (10 atoms, 300 k-points, bands at 160 k-points): 17 s on 16 vCPUs (Intel Xeon).", "Our DFT code, r²SCAN single point with density of states (10 atoms, 108 k-points, 864-point k-mesh for the density of states): 24 s on 4 vCPUs (Intel Xeon).", "Our DFT code, r²SCAN+SOC single point with density of states (10 atoms, 108 k-points, 864-point k-mesh for the density of states): 55 s on 16 vCPUs (Intel Xeon).", "Together these used 60 vCPU-minutes."]}}